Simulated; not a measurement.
{"formula": "Co5Ge3", "space_group": "C2/c", "property": "orbital make-up of the electronic states", "method": {"name": "r²SCAN, with Löwdin's projections of the states", "program": "our DFT code", "known_error": "In our tests on 61 crystals, our DFT code and VASP agreed within 0.05 eV on a centre and 1 point on a share nine times in ten, but another choice of orbitals often changes a share by 10 to 60% of itself, and typically moves a centre by 0.1 eV, or by 0.3 for an early metal's d and 0.7 for a metal's p."}, "notes": ["Our DFT code projects the states on free atoms' orbitals, made orthogonal by Löwdin's method, and our own script averages over energy, so counts and shares are approximate.", "A shell's centre is the mean energy of the middle 80% of its filled states, over all its element's atoms, and its marks are the means around their 10% and 90% points. Its count includes its share of the bonds, so a formally empty shell has one too.", "Energies are from the Fermi level, and states are counted down to −12 eV, or −17 for Ge 4s and Ge 4p. A shell may have gaps between its marks, so its centre is a mean and needn't be a level. Weight in a distant band can pull a mark far out, and the centre too.", "Densities of states are of both spins, and are converged to about 5%, except beside narrow peaks and in dips. Those at the Fermi level are averaged over about 0.1 eV, so beside a steep edge they take in its tail.", "The rest of the states lies in shells that aren't named, such as most elements' outer s, or in no orbital, as between the atoms. Most metals' empty p shells aren't projected on, so their neighbours' counts and shares take in part of that weight.", "The remaining notes are on the crystal's structure and ground state.", "r²SCAN puts the magnetic metals Cr, Fe and Co too low in energy beside many of their compounds, so one that has been made can seem unstable, most of all where that element is among its competing phases.", "r²SCAN can give a metal moments that are too large, or that the real one lacks, and can choose the wrong order."], "values": {"filled_shells": {"Co 3d": {"electrons_per_atom": 7.9, "centre_eV": -2.24, "lower_mark_eV": -4.4, "upper_mark_eV": -0.6}, "Ge 4s": {"electrons_per_atom": 1.5, "centre_eV": -9.65, "lower_mark_eV": -11.7, "upper_mark_eV": -4.7}, "Ge 4p": {"electrons_per_atom": 3.0, "centre_eV": -4.39, "lower_mark_eV": -7.6, "upper_mark_eV": -1.6}}, "states_at_the_fermi_level_per_eV_per_atom": 0.36, "mean_states_per_eV_per_atom_in_ranges_from_the_fermi_level": {"−1.5 to 0 eV": 1.23, "−0.3 to 0 eV": 0.56, "0 to 0.3 eV": 0.54, "0 to 1.5 eV": 0.63}, "shares_at_the_fermi_level_percent": {"Co 3d": 85, "Ge 4p": 8, "Ge 4s": 2, "the rest": 5}, "states_at_the_fermi_level_per_eV_per_atom_of_its_element": {"Co 3d": 0.49, "Ge 4s": 0.017, "Ge 4p": 0.081}}, "structure": {"cell": {"a": 10.612, "b": 6.71, "c": 6.217, "beta": 118.66}, "sites": [["Co", "4c", 0.25, 0.25, 0], ["Co", "8f", 0.0759, 0.2453, 0.1553], ["Co", "8f", 0.1731, 0.4169, 0.5841], ["Ge", "4e", 0, 0.605, 0.25], ["Ge", "8f", 0.1506, 0.0684, 0.5568]], "relaxed_in": "r²SCAN", "starting_structure": "a calculated one from the Open Quantum Materials Database"}, "ground_state": {"method": "r²SCAN", "program": "our DFT code", "energy_above_hull_meV_per_atom": 77, "magnetic_order": "antiferromagnetic"}, "notes_on_the_results": {"notes": ["Within 1.5 eV of the Fermi level the density of states, per eV and atom and averaged over about 0.1 eV, is highest (1.67) at −1.20 eV. Within 1.5 eV of the Fermi level it is lowest (0.36) at the Fermi level."]}, "run_times": {"this_property": ["Our DFT code, r²SCAN single point with density of states (32 atoms, 144 k-points, 770-point k-mesh for the density of states, spin-polarised): 5.8 min on 16 vCPUs (AMD EPYC)."]}}